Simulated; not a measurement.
{"formula": "AlMoO(PO4)2", "space_group": "P4/ncc", "property": "shifts of the vibrations at Γ with pressure", "method": {"name": "harmonic modes at Γ, from force constants by displacements in r²SCAN+U, in cells with 2% less and more volume, with the shape and atoms relaxed, in the same magnetic order", "program": "The DFT code, with our own scripts for the modes and their slopes", "known_error": "We haven't tested a magnet's slopes against measurement, but in 14 insulators without moments, half of 62 measured slopes, all under 10 cm⁻¹ per GPa, were met within 0.4."}, "notes": ["A Grüneisen parameter is −d ln ν/d ln V, and a slope is that times the frequency over the bulk modulus, both at zero pressure and 0 K.", "Under 50 cm⁻¹ neither a Grüneisen parameter nor a slope counts as a value, since a small error in the forces can change them much.", "In our tests, two codes' Grüneisen parameters differed by up to 0.15 for lines above 170 cm⁻¹, and mostly by up to 0.4 for those from 90 to 150, and none under 90 was compared. For a line near 90 cm⁻¹ that pressure softens fast, they were −5.9 and −4.4.", "Polar modes are taken at their transverse frequencies.", "The remaining notes are on the crystal's structure and ground state.", "The gap in r²SCAN+U may be too narrow, but a U on Mo or W can also open a gap in a crystal that is really a metal.", "r²SCAN+U can choose the wrong magnetic order, or give one to a crystal that really has none.", "A U can give moments to a compound with one d electron that really has none, as it does the metal SrVO₃, and VO₂, whose ions really pair."], "values": {"highest_mode_slope_cm-1_per_GPa": -4.7, "highest_mode_gruneisen_parameter": -0.12, "least_gruneisen_parameter_of_modes_from_50_cm-1": null, "modes": [{"frequency_cm-1": 45, "symmetry": "A1g", "allowed_in": "Raman", "gruneisen_parameter": null, "slope_cm-1_per_GPa": null, "kinetic_energy_and_motion": "O 67%, Mo 31%"}, {"frequency_cm-1": 52, "symmetry": "Eg", "allowed_in": "Raman", "gruneisen_parameter": null, "slope_cm-1_per_GPa": null, "kinetic_energy_and_motion": "O 89%"}, {"frequency_cm-1": 59, "symmetry": "Eu", "allowed_in": "infrared", "gruneisen_parameter": null, "slope_cm-1_per_GPa": null, "kinetic_energy_and_motion": "O 91%"}, {"frequency_cm-1": 84, "symmetry": "Eg", "allowed_in": "Raman", "gruneisen_parameter": null, "slope_cm-1_per_GPa": null, "kinetic_energy_and_motion": "O 76%, P 18%"}, {"frequency_cm-1": 85, "symmetry": "A2g", "allowed_in": "neither Raman nor infrared", "gruneisen_parameter": 3.4, "slope_cm-1_per_GPa": 9.2, "kinetic_energy_and_motion": "Mo 73%, O 24%"}, {"frequency_cm-1": 89, "symmetry": "B1g", "allowed_in": "Raman", "gruneisen_parameter": 3.6, "slope_cm-1_per_GPa": 10.1, "kinetic_energy_and_motion": "O 56%, P 30%"}, {"frequency_cm-1": 92, "symmetry": "Eg", "allowed_in": "Raman", "gruneisen_parameter": 0.8, "slope_cm-1_per_GPa": 2.2, "kinetic_energy_and_motion": "O 44%, Mo 29%, P 18%"}, {"frequency_cm-1": 108, "symmetry": "Eu", "allowed_in": "infrared", "gruneisen_parameter": null, "slope_cm-1_per_GPa": null, "kinetic_energy_and_motion": "O 80%"}, {"frequency_cm-1": 118, "symmetry": "A1u", "allowed_in": "neither Raman nor infrared", "gruneisen_parameter": 4.0, "slope_cm-1_per_GPa": 15.1, "kinetic_energy_and_motion": "Mo 57%, O 41%"}, {"frequency_cm-1": 127, "symmetry": "B1u", "allowed_in": "neither Raman nor infrared", "gruneisen_parameter": null, "slope_cm-1_per_GPa": null, "kinetic_energy_and_motion": "O 83%, P 17%"}, {"frequency_cm-1": 130, "symmetry": "A2g", "allowed_in": "neither Raman nor infrared", "gruneisen_parameter": null, "slope_cm-1_per_GPa": null, "kinetic_energy_and_motion": "O 81%, P 17%"}, {"frequency_cm-1": 130, "symmetry": "Eg", "allowed_in": "Raman", "gruneisen_parameter": 1.1, "slope_cm-1_per_GPa": 4.7, "kinetic_energy_and_motion": "O 48%, Mo 25%, P 19%"}, {"frequency_cm-1": 142, "symmetry": "B2u", "allowed_in": "neither Raman nor infrared", "gruneisen_parameter": null, "slope_cm-1_per_GPa": null, "kinetic_energy_and_motion": "O 98%"}, {"frequency_cm-1": 144, "symmetry": "Eu", "allowed_in": "infrared", "gruneisen_parameter": 0.5, "slope_cm-1_per_GPa": 2.2, "kinetic_energy_and_motion": "O 68%, Mo 19%"}, {"frequency_cm-1": 145, "symmetry": "A2u", "allowed_in": "infrared", "gruneisen_parameter": 0.1, "slope_cm-1_per_GPa": 0.4, "kinetic_energy_and_motion": "Mo 45%, O 40%"}, {"frequency_cm-1": 159, "symmetry": "Eu", "allowed_in": "infrared", "gruneisen_parameter": 0.3, "slope_cm-1_per_GPa": 1.3, "kinetic_energy_and_motion": "O 61%, P 18%"}, {"frequency_cm-1": 171, "symmetry": "A1u", "allowed_in": "neither Raman nor infrared", "gruneisen_parameter": 0.1, "slope_cm-1_per_GPa": 0.6, "kinetic_energy_and_motion": "O 52%, P 29%"}, {"frequency_cm-1": 176, "symmetry": "Eg", "allowed_in": "Raman", "gruneisen_parameter": null, "slope_cm-1_per_GPa": null, "kinetic_energy_and_motion": "O 84%"}, {"frequency_cm-1": 180, "symmetry": "A1g", "allowed_in": "Raman", "gruneisen_parameter": null, "slope_cm-1_per_GPa": null, "kinetic_energy_and_motion": "Mo 50%, O 46%"}, {"frequency_cm-1": 185, "symmetry": "B1u", "allowed_in": "neither Raman nor infrared", "gruneisen_parameter": -0.26, "slope_cm-1_per_GPa": -1.5, "kinetic_energy_and_motion": "O 85%"}, {"frequency_cm-1": 185, "symmetry": "A2g", "allowed_in": "neither Raman nor infrared", "gruneisen_parameter": -0.05, "slope_cm-1_per_GPa": -0.3, "kinetic_energy_and_motion": "O 86%"}, {"frequency_cm-1": 193, "symmetry": "B1g", "allowed_in": "Raman", "gruneisen_parameter": -0.79, "slope_cm-1_per_GPa": -4.8, "kinetic_energy_and_motion": "O 91%"}, {"frequency_cm-1": 194, "symmetry": "Eg", "allowed_in": "Raman", "gruneisen_parameter": 0.01, "slope_cm-1_per_GPa": 0.1, "kinetic_energy_and_motion": "O 71%, Mo 20%"}, {"frequency_cm-1": 195, "symmetry": "Eu", "allowed_in": "infrared", "gruneisen_parameter": 0.89, "slope_cm-1_per_GPa": 5.5, "kinetic_energy_and_motion": "O 66%, Mo 17%"}, {"frequency_cm-1": 196, "symmetry": "B2g", "allowed_in": "Raman", "gruneisen_parameter": null, "slope_cm-1_per_GPa": null, "kinetic_energy_and_motion": "O 99%"}, {"frequency_cm-1": 199, "symmetry": "A2u", "allowed_in": "infrared", "gruneisen_parameter": 1.17, "slope_cm-1_per_GPa": 7.3, "kinetic_energy_and_motion": "O 83%, P 17%"}, {"frequency_cm-1": 203, "symmetry": "A1u", "allowed_in": "neither Raman nor infrared", "gruneisen_parameter": null, "slope_cm-1_per_GPa": null, "kinetic_energy_and_motion": "O 78%, Mo 21%"}, {"frequency_cm-1": 219, "symmetry": "B2g", "allowed_in": "Raman", "gruneisen_parameter": -0.23, "slope_cm-1_per_GPa": -1.6, "kinetic_energy_and_motion": "O 45%, P 34%, Al 21%"}, {"frequency_cm-1": 224, "symmetry": "Eg", "allowed_in": "Raman", "gruneisen_parameter": 0.42, "slope_cm-1_per_GPa": 3.0, "kinetic_energy_and_motion": "O 81%"}, {"frequency_cm-1": 232, "symmetry": "B1g", "allowed_in": "Raman", "gruneisen_parameter": 1.0, "slope_cm-1_per_GPa": 7.3, "kinetic_energy_and_motion": "O 90%"}, {"frequency_cm-1": 240, "symmetry": "Eu", "allowed_in": "infrared", "gruneisen_parameter": 0.56, "slope_cm-1_per_GPa": 4.2, "kinetic_energy_and_motion": "O 81%"}, {"frequency_cm-1": 257, "symmetry": "A2u", "allowed_in": "infrared", "gruneisen_parameter": 0.62, "slope_cm-1_per_GPa": 5.0, "kinetic_energy_and_motion": "O 84%"}, {"frequency_cm-1": 268, "symmetry": "B1u", "allowed_in": "neither Raman nor infrared", "gruneisen_parameter": 2.14, "slope_cm-1_per_GPa": 18.1, "kinetic_energy_and_motion": "O 95%"}, {"frequency_cm-1": 271, "symmetry": "Eu", "allowed_in": "infrared", "gruneisen_parameter": 0.55, "slope_cm-1_per_GPa": 4.7, "kinetic_energy_and_motion": "O 80%"}, {"frequency_cm-1": 274, "symmetry": "Eg", "allowed_in": "Raman", "gruneisen_parameter": 0.54, "slope_cm-1_per_GPa": 4.7, "kinetic_energy_and_motion": "O 78%"}, {"frequency_cm-1": 277, "symmetry": "A1g", "allowed_in": "Raman", "gruneisen_parameter": 1.57, "slope_cm-1_per_GPa": 13.7, "kinetic_energy_and_motion": "O 74%, P 24%"}, {"frequency_cm-1": 277, "symmetry": "A2g", "allowed_in": "neither Raman nor infrared", "gruneisen_parameter": 1.23, "slope_cm-1_per_GPa": 10.8, "kinetic_energy_and_motion": "O 91%"}, {"frequency_cm-1": 291, "symmetry": "Eu", "allowed_in": "infrared", "gruneisen_parameter": 0.06, "slope_cm-1_per_GPa": 0.5, "kinetic_energy_and_motion": "O 54%, Mo 43%"}, {"frequency_cm-1": 305, "symmetry": "Eg", "allowed_in": "Raman", "gruneisen_parameter": 0.34, "slope_cm-1_per_GPa": 3.3, "kinetic_energy_and_motion": "O 54%, Mo 45%"}, {"frequency_cm-1": 310, "symmetry": "B2u", "allowed_in": "neither Raman nor infrared", "gruneisen_parameter": -0.01, "slope_cm-1_per_GPa": -0.1, "kinetic_energy_and_motion": "O 71%, P 29%"}, {"frequency_cm-1": 371, "symmetry": "B2g", "allowed_in": "Raman", "gruneisen_parameter": null, "slope_cm-1_per_GPa": null, "kinetic_energy_and_motion": "O 97%"}, {"frequency_cm-1": 372, "symmetry": "B2u", "allowed_in": "neither Raman nor infrared", "gruneisen_parameter": null, "slope_cm-1_per_GPa": null, "kinetic_energy_and_motion": "O 95%"}, {"frequency_cm-1": 374, "symmetry": "Eg", "allowed_in": "Raman", "gruneisen_parameter": null, "slope_cm-1_per_GPa": null, "kinetic_energy_and_motion": "O 93%"}, {"frequency_cm-1": 377, "symmetry": "Eu", "allowed_in": "infrared", "gruneisen_parameter": 0.25, "slope_cm-1_per_GPa": 3.0, "kinetic_energy_and_motion": "O 86%"}, {"frequency_cm-1": 388, "symmetry": "A1g", "allowed_in": "Raman", "gruneisen_parameter": null, "slope_cm-1_per_GPa": null, "kinetic_energy_and_motion": "O 96%"}, {"frequency_cm-1": 391, "symmetry": "A2u", "allowed_in": "infrared", "gruneisen_parameter": 0.61, "slope_cm-1_per_GPa": 7.6, "kinetic_energy_and_motion": "O 57%, Al 40%"}, {"frequency_cm-1": 391, "symmetry": "B1g", "allowed_in": "Raman", "gruneisen_parameter": 0.97, "slope_cm-1_per_GPa": 12.0, "kinetic_energy_and_motion": "O 64%, Al 33%"}, {"frequency_cm-1": 393, "symmetry": "A1u", "allowed_in": "neither Raman nor infrared", "gruneisen_parameter": null, "slope_cm-1_per_GPa": null, "kinetic_energy_and_motion": "O 94%"}, {"frequency_cm-1": 398, "symmetry": "Eg", "allowed_in": "Raman", "gruneisen_parameter": 0.54, "slope_cm-1_per_GPa": 6.8, "kinetic_energy_and_motion": "O 57%, Al 35%"}, {"frequency_cm-1": 404, "symmetry": "Eu", "allowed_in": "infrared", "gruneisen_parameter": 0.17, "slope_cm-1_per_GPa": 2.2, "kinetic_energy_and_motion": "O 89%"}, {"frequency_cm-1": 407, "symmetry": "Eg", "allowed_in": "Raman", "gruneisen_parameter": 0.19, "slope_cm-1_per_GPa": 2.5, "kinetic_energy_and_motion": "O 89%"}, {"frequency_cm-1": 409, "symmetry": "Eu", "allowed_in": "infrared", "gruneisen_parameter": 0.56, "slope_cm-1_per_GPa": 7.2, "kinetic_energy_and_motion": "O 61%, Al 30%"}, {"frequency_cm-1": 414, "symmetry": "B1u", "allowed_in": "neither Raman nor infrared", "gruneisen_parameter": 0.41, "slope_cm-1_per_GPa": 5.4, "kinetic_energy_and_motion": "O 93%"}, {"frequency_cm-1": 425, "symmetry": "B1g", "allowed_in": "Raman", "gruneisen_parameter": -0.18, "slope_cm-1_per_GPa": -2.5, "kinetic_energy_and_motion": "O 80%"}, {"frequency_cm-1": 439, "symmetry": "A2g", "allowed_in": "neither Raman nor infrared", "gruneisen_parameter": 0.38, "slope_cm-1_per_GPa": 5.2, "kinetic_energy_and_motion": "O 93%"}, {"frequency_cm-1": 441, "symmetry": "Eu", "allowed_in": "infrared", "gruneisen_parameter": 0.27, "slope_cm-1_per_GPa": 3.8, "kinetic_energy_and_motion": "O 78%, Mo 19%"}, {"frequency_cm-1": 443, "symmetry": "Eg", "allowed_in": "Raman", "gruneisen_parameter": 0.29, "slope_cm-1_per_GPa": 4.1, "kinetic_energy_and_motion": "O 77%, Mo 18%"}, {"frequency_cm-1": 445, "symmetry": "A2u", "allowed_in": "infrared", "gruneisen_parameter": 0.06, "slope_cm-1_per_GPa": 0.8, "kinetic_energy_and_motion": "O 90%"}, {"frequency_cm-1": 447, "symmetry": "B2g", "allowed_in": "Raman", "gruneisen_parameter": 0.2, "slope_cm-1_per_GPa": 2.9, "kinetic_energy_and_motion": "O 95%"}, {"frequency_cm-1": 451, "symmetry": "B2u", "allowed_in": "neither Raman nor infrared", "gruneisen_parameter": 0.55, "slope_cm-1_per_GPa": 7.9, "kinetic_energy_and_motion": "O 100%"}, {"frequency_cm-1": 458, "symmetry": "A1u", "allowed_in": "neither Raman nor infrared", "gruneisen_parameter": 0.41, "slope_cm-1_per_GPa": 5.9, "kinetic_energy_and_motion": "O 98%"}, {"frequency_cm-1": 458, "symmetry": "A1g", "allowed_in": "Raman", "gruneisen_parameter": 0.5, "slope_cm-1_per_GPa": 7.2, "kinetic_energy_and_motion": "O 100%"}, {"frequency_cm-1": 503, "symmetry": "B2g", "allowed_in": "Raman", "gruneisen_parameter": 0.66, "slope_cm-1_per_GPa": 10.5, "kinetic_energy_and_motion": "O 55%, Al 45%"}, {"frequency_cm-1": 505, "symmetry": "A1u", "allowed_in": "neither Raman nor infrared", "gruneisen_parameter": 0.66, "slope_cm-1_per_GPa": 10.5, "kinetic_energy_and_motion": "O 50%, Al 49%"}, {"frequency_cm-1": 518, "symmetry": "Eu", "allowed_in": "infrared", "gruneisen_parameter": 0.75, "slope_cm-1_per_GPa": 12.2, "kinetic_energy_and_motion": "O 51%, Al 44%"}, {"frequency_cm-1": 524, "symmetry": "B1u", "allowed_in": "neither Raman nor infrared", "gruneisen_parameter": null, "slope_cm-1_per_GPa": null, "kinetic_energy_and_motion": "O 52%, P 48%"}, {"frequency_cm-1": 528, "symmetry": "B1g", "allowed_in": "Raman", "gruneisen_parameter": null, "slope_cm-1_per_GPa": null, "kinetic_energy_and_motion": "O 54%, P 46%"}, {"frequency_cm-1": 537, "symmetry": "Eg", "allowed_in": "Raman", "gruneisen_parameter": 0.43, "slope_cm-1_per_GPa": 7.3, "kinetic_energy_and_motion": "O 43%, Al 27%, P 19%"}, {"frequency_cm-1": 540, "symmetry": "A2g", "allowed_in": "neither Raman nor infrared", "gruneisen_parameter": 0.25, "slope_cm-1_per_GPa": 4.3, "kinetic_energy_and_motion": "O 49%, P 49%"}, {"frequency_cm-1": 545, "symmetry": "A2u", "allowed_in": "infrared", "gruneisen_parameter": 0.12, "slope_cm-1_per_GPa": 2.0, "kinetic_energy_and_motion": "O 54%, P 43%"}, {"frequency_cm-1": 562, "symmetry": "Eu", "allowed_in": "infrared", "gruneisen_parameter": 0.07, "slope_cm-1_per_GPa": 1.2, "kinetic_energy_and_motion": "O 46%, P 38%"}, {"frequency_cm-1": 576, "symmetry": "Eg", "allowed_in": "Raman", "gruneisen_parameter": 0.46, "slope_cm-1_per_GPa": 8.4, "kinetic_energy_and_motion": "O 48%, Al 23%, P 20%"}, {"frequency_cm-1": 611, "symmetry": "B1u", "allowed_in": "neither Raman nor infrared", "gruneisen_parameter": 0.14, "slope_cm-1_per_GPa": 2.6, "kinetic_energy_and_motion": "O 54%, P 46%"}, {"frequency_cm-1": 633, "symmetry": "A1g", "allowed_in": "Raman", "gruneisen_parameter": 0.17, "slope_cm-1_per_GPa": 3.4, "kinetic_energy_and_motion": "O 61%, P 38%"}, {"frequency_cm-1": 638, "symmetry": "A2g", "allowed_in": "neither Raman nor infrared", "gruneisen_parameter": 0.06, "slope_cm-1_per_GPa": 1.2, "kinetic_energy_and_motion": "O 59%, P 41%"}, {"frequency_cm-1": 657, "symmetry": "B2u", "allowed_in": "neither Raman nor infrared", "gruneisen_parameter": 0.22, "slope_cm-1_per_GPa": 4.6, "kinetic_energy_and_motion": "O 71%, P 29%"}, {"frequency_cm-1": 680, "symmetry": "A1u", "allowed_in": "neither Raman nor infrared", "gruneisen_parameter": 0.12, "slope_cm-1_per_GPa": 2.5, "kinetic_energy_and_motion": "O 39%, P 36%, Al 24%"}, {"frequency_cm-1": 685, "symmetry": "Eg", "allowed_in": "Raman", "gruneisen_parameter": 0.26, "slope_cm-1_per_GPa": 5.6, "kinetic_energy_and_motion": "O 48%, P 32%"}, {"frequency_cm-1": 698, "symmetry": "B2g", "allowed_in": "Raman", "gruneisen_parameter": 0.21, "slope_cm-1_per_GPa": 4.6, "kinetic_energy_and_motion": "O 49%, P 29%, Al 22%"}, {"frequency_cm-1": 701, "symmetry": "Eu", "allowed_in": "infrared", "gruneisen_parameter": 0.23, "slope_cm-1_per_GPa": 5.2, "kinetic_energy_and_motion": "O 44%, P 29%, Al 22%"}, {"frequency_cm-1": 710, "symmetry": "A2u", "allowed_in": "infrared", "gruneisen_parameter": 0.11, "slope_cm-1_per_GPa": 2.4, "kinetic_energy_and_motion": "P 36%, Al 34%, O 29%"}, {"frequency_cm-1": 717, "symmetry": "B1g", "allowed_in": "Raman", "gruneisen_parameter": 0.04, "slope_cm-1_per_GPa": 0.8, "kinetic_energy_and_motion": "P 37%, Al 33%, O 30%"}, {"frequency_cm-1": 721, "symmetry": "Eu", "allowed_in": "infrared", "gruneisen_parameter": 0.41, "slope_cm-1_per_GPa": 9.3, "kinetic_energy_and_motion": "Al 35%, P 33%, O 32%"}, {"frequency_cm-1": 739, "symmetry": "Eg", "allowed_in": "Raman", "gruneisen_parameter": 0.28, "slope_cm-1_per_GPa": 6.5, "kinetic_energy_and_motion": "Al 35%, P 33%, O 32%"}, {"frequency_cm-1": 974, "symmetry": "A1g", "allowed_in": "Raman", "gruneisen_parameter": -0.26, "slope_cm-1_per_GPa": -7.9, "kinetic_energy_and_motion": "O 86%"}, {"frequency_cm-1": 975, "symmetry": "Eg", "allowed_in": "Raman", "gruneisen_parameter": 0.2, "slope_cm-1_per_GPa": 6.2, "kinetic_energy_and_motion": "O 60%, P 39%; stretches P–O"}, {"frequency_cm-1": 975, "symmetry": "A2u", "allowed_in": "infrared", "gruneisen_parameter": -0.26, "slope_cm-1_per_GPa": -7.9, "kinetic_energy_and_motion": "O 86%"}, {"frequency_cm-1": 976, "symmetry": "Eu", "allowed_in": "infrared", "gruneisen_parameter": 0.2, "slope_cm-1_per_GPa": 6.1, "kinetic_energy_and_motion": "O 60%, P 39%; stretches P–O"}, {"frequency_cm-1": 995, "symmetry": "B1g", "allowed_in": "Raman", "gruneisen_parameter": 0.23, "slope_cm-1_per_GPa": 7.3, "kinetic_energy_and_motion": "O 66%, P 34%; stretches P–O"}, {"frequency_cm-1": 997, "symmetry": "A2g", "allowed_in": "neither Raman nor infrared", "gruneisen_parameter": 0.0, "slope_cm-1_per_GPa": 0.0, "kinetic_energy_and_motion": "O 78%"}, {"frequency_cm-1": 997, "symmetry": "B1u", "allowed_in": "neither Raman nor infrared", "gruneisen_parameter": 0.24, "slope_cm-1_per_GPa": 7.4, "kinetic_energy_and_motion": "O 66%, P 34%; stretches P–O"}, {"frequency_cm-1": 1018, "symmetry": "A1u", "allowed_in": "neither Raman nor infrared", "gruneisen_parameter": 0.07, "slope_cm-1_per_GPa": 2.4, "kinetic_energy_and_motion": "O 79%"}, {"frequency_cm-1": 1040, "symmetry": "Eu", "allowed_in": "infrared", "gruneisen_parameter": 0.22, "slope_cm-1_per_GPa": 7.4, "kinetic_energy_and_motion": "O 74%, P 25%; stretches P–O"}, {"frequency_cm-1": 1042, "symmetry": "Eg", "allowed_in": "Raman", "gruneisen_parameter": 0.21, "slope_cm-1_per_GPa": 6.9, "kinetic_energy_and_motion": "O 73%, P 25%; stretches P–O"}, {"frequency_cm-1": 1061, "symmetry": "B2g", "allowed_in": "Raman", "gruneisen_parameter": 0.21, "slope_cm-1_per_GPa": 7.0, "kinetic_energy_and_motion": "O 75%, P 24%; stretches P–O"}, {"frequency_cm-1": 1063, "symmetry": "B2u", "allowed_in": "neither Raman nor infrared", "gruneisen_parameter": 0.13, "slope_cm-1_per_GPa": 4.5, "kinetic_energy_and_motion": "O 92%; stretches P–O"}, {"frequency_cm-1": 1085, "symmetry": "A1g", "allowed_in": "Raman", "gruneisen_parameter": 0.08, "slope_cm-1_per_GPa": 2.6, "kinetic_energy_and_motion": "O 96%; stretches P–O"}, {"frequency_cm-1": 1097, "symmetry": "A1u", "allowed_in": "neither Raman nor infrared", "gruneisen_parameter": 0.09, "slope_cm-1_per_GPa": 3.2, "kinetic_energy_and_motion": "O 91%; stretches P–O"}, {"frequency_cm-1": 1127, "symmetry": "A2u", "allowed_in": "infrared", "gruneisen_parameter": -0.08, "slope_cm-1_per_GPa": -2.9, "kinetic_energy_and_motion": "O 69%, P 30%; stretches P–O"}, {"frequency_cm-1": 1129, "symmetry": "B2g", "allowed_in": "Raman", "gruneisen_parameter": -0.11, "slope_cm-1_per_GPa": -3.8, "kinetic_energy_and_motion": "O 86%; stretches P–O"}, {"frequency_cm-1": 1130, "symmetry": "B1g", "allowed_in": "Raman", "gruneisen_parameter": -0.08, "slope_cm-1_per_GPa": -3.0, "kinetic_energy_and_motion": "O 69%, P 31%; stretches P–O"}, {"frequency_cm-1": 1138, "symmetry": "A2g", "allowed_in": "neither Raman nor infrared", "gruneisen_parameter": 0.09, "slope_cm-1_per_GPa": 3.4, "kinetic_energy_and_motion": "O 71%, P 27%; stretches P–O"}, {"frequency_cm-1": 1139, "symmetry": "Eu", "allowed_in": "infrared", "gruneisen_parameter": -0.02, "slope_cm-1_per_GPa": -0.9, "kinetic_energy_and_motion": "O 71%, P 28%; stretches P–O"}, {"frequency_cm-1": 1143, "symmetry": "Eg", "allowed_in": "Raman", "gruneisen_parameter": -0.07, "slope_cm-1_per_GPa": -2.4, "kinetic_energy_and_motion": "O 74%, P 23%; stretches P–O"}, {"frequency_cm-1": 1144, "symmetry": "Eu", "allowed_in": "infrared", "gruneisen_parameter": -0.06, "slope_cm-1_per_GPa": -2.3, "kinetic_energy_and_motion": "O 85%; stretches P–O"}, {"frequency_cm-1": 1148, "symmetry": "Eg", "allowed_in": "Raman", "gruneisen_parameter": -0.02, "slope_cm-1_per_GPa": -0.7, "kinetic_energy_and_motion": "O 81%; stretches P–O"}, {"frequency_cm-1": 1165, "symmetry": "A1u", "allowed_in": "neither Raman nor infrared", "gruneisen_parameter": -0.08, "slope_cm-1_per_GPa": -3.0, "kinetic_energy_and_motion": "O 77%, P 19%; stretches P–O"}, {"frequency_cm-1": 1173, "symmetry": "A2u", "allowed_in": "infrared", "gruneisen_parameter": 0.13, "slope_cm-1_per_GPa": 4.7, "kinetic_energy_and_motion": "O 64%, P 36%; stretches P–O"}, {"frequency_cm-1": 1209, "symmetry": "A1g", "allowed_in": "Raman", "gruneisen_parameter": -0.08, "slope_cm-1_per_GPa": -3.0, "kinetic_energy_and_motion": "O 74%, P 26%; stretches P–O"}, {"frequency_cm-1": 1225, "symmetry": "B2u", "allowed_in": "neither Raman nor infrared", "gruneisen_parameter": -0.04, "slope_cm-1_per_GPa": -1.4, "kinetic_energy_and_motion": "O 73%, P 27%; stretches P–O"}, {"frequency_cm-1": 1247, "symmetry": "B1u", "allowed_in": "neither Raman nor infrared", "gruneisen_parameter": -0.14, "slope_cm-1_per_GPa": -5.5, "kinetic_energy_and_motion": "O 71%, P 29%; stretches P–O"}, {"frequency_cm-1": 1268, "symmetry": "A2g", "allowed_in": "neither Raman nor infrared", "gruneisen_parameter": -0.12, "slope_cm-1_per_GPa": -4.7, "kinetic_energy_and_motion": "O 69%, P 31%; stretches P–O"}], "bulk_modulus_GPa": 32, "percent_change_of_axes_for_1_percent_of_volume": {"a": 0.25, "c": 0.5}}, "structure": {"origin_choice": 2, "cell": {"a": 8.812, "c": 8.718}, "sites": [["Al", "4b", 0.75, 0.25, 0], ["Mo", "4c", 0.25, 0.25, 0.1708], ["P", "8f", 0.0651, 0.9349, 0.25], ["O", "4c", 0.25, 0.25, 0.4793], ["O", "16g", 0.085, 0.1067, 0.2265], ["O", "16g", 0.1178, 0.6512, 0.6084]], "relaxed_in": "r²SCAN+U (U = 2.7 eV on Mo)", "starting_structure": "a measured one from the Crystallography Open Database"}, "ground_state": {"method": "r²SCAN+U", "program": "dft", "energy_above_hull_meV_per_atom": 0, "magnetic_order": "antiferromagnetic"}, "notes_on_the_results": {"notes": ["The lines at 45, 52, 59, 84, 108, 127, 130, 142, 176, 180, 196, 203, 371, 372, 374, 388, 393, 524 and 528 cm⁻¹ move too unevenly on the two sides to have a single slope. Squeezing and stretching give Grüneisen parameters of 17.32 and −7.70 at 45 cm⁻¹; 3.64 and −2.63 at 52 cm⁻¹; 9.95 and 0.15 at 59 cm⁻¹; 3.35 and −0.41 at 84 cm⁻¹; 4.96 and 2.20 at 108 cm⁻¹; 0.25 and −1.40 at 127 cm⁻¹; 2.82 and 1.39 at 130 cm⁻¹; 5.13 and 0.67 at 142 cm⁻¹; 2.41 and 1.32 at 176 cm⁻¹; −0.27 and −1.12 at 180 cm⁻¹; 1.87 and −0.20 at 196 cm⁻¹; 0.61 and −0.87 at 203 cm⁻¹; 0.30 and −0.21 at 371 cm⁻¹; 0.84 and 0.43 at 372 cm⁻¹; 0.53 and 0.11 at 374 cm⁻¹; 0.77 and 0.34 at 388 cm⁻¹; 0.00 and −0.43 at 393 cm⁻¹; 0.20 and −0.10 at 524 cm⁻¹; 0.31 and 0.01 at 528 cm⁻¹. Any other figure for such a line is the mean of the two sides', and counts as no value.", "A separate calculation of its harmonic spectrum, by frozen waves, found no imaginary mode at its own wavevectors."]}, "run_times": {"this_property": ["r²SCAN+U relaxation in a fixed cell, 5 runs (52 atoms, 54 k-points, spin-polarised): from 2.0 min (4 steps) to 3.8 min (7 steps) on 16 vCPUs (AMD EPYC), summing to 15 min.", "r²SCAN+U finite-difference Γ-point phonons with their ground state, 3 runs (52 atoms, 3×3×3 k-mesh, spin-polarised): 26 to 38 min each on 16 vCPUs (Intel Xeon), summing to 1.7 h.", "Together these used 31 vCPU-hours."]}}